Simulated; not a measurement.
{"formula": "La4Pd2O", "space_group": "I4/mmm", "property": "relaxed structure and formation energy", "method": {"name": "r²SCAN", "program": "dft", "known_error": "On alloys and other crystals with few anions or none in our tests, it missed measured formation enthalpies by 0.05 eV per atom and volumes by 1.5% on average. Its competing phases and elements may have used any of our builds. Put on one zero, their energies agreed within 0.13 meV per atom in nine of ten, but about one magnetic run in fifty ended in another state."}, "notes": ["A learned potential took the relaxation's first steps, and DFT finished it. No distortion of lower symmetry was looked for, except any that an order of spins or orbitals brings, so the crystal may be unstable against one.", "The hull is built from a list of measured and predicted phases of these elements, in the same method. Most of those were relaxed by a learned potential and then loosely by DFT, which in a few left the potential's cell as it was.", "In our tests the cohesive energies of 22 transition metals missed by 0.4 eV per atom on average, and a compound carries its elements' errors in proportion.", "The states at the Fermi level are averaged over about 0.1 eV.", "A label such as La1 counts that element's sites, in the structure's order.", "The formation energy is relative to double hcp La, fcc Pd (ferromagnetic in r²SCAN, unlike the real metal; the moments lower that metal by about 10 meV per Pd atom) and O₂ molecules.", "Our list of phases has no other structure of this formula, so none was compared."], "caution": "Some of these results are doubtful; see the notes after them.", "values": {"formation_energy_eV_per_atom": -1.295, "energy_above_hull_meV_per_atom": 78, "cohesive_energy_eV_per_atom": 5.12, "band_gap_eV": 0.0, "states_at_fermi_level_per_eV_per_atom": 0.82, "unenhanced_sommerfeld_coefficient_mJ_per_K2_per_mol_of_atoms": 1.92, "density_g_per_cm3": 7.1, "volume_Å3_per_atom": 26.19, "magnetic_order": "ferromagnetic", "kind_of_order_is_decided_in_this_method": false, "net_moment_μB_per_formula_unit": 0.31, "dimensions_of_bonding": 3, "is_polar": false, "nearest_neighbours_Å": {"La–O": 2.49, "La–Pd": 2.74}, "neighbours": {"La1": "2 O at 2.49 Å (180° apart), 4 Pd at 3.09 Å and 8 La (4 at 3.52 and 4 at 3.76 Å)", "La2": "1 Pd at 2.74 Å, 1 O at 2.81 Å (Pd–La–O 180°) and 8 La (4 at 3.76 and 4 at 3.94 Å) [4 more Pd at 3.66 Å]", "Pd": "5 La (1 at 2.74 and 4 at 3.09 Å)", "O": "6 La (4 at 2.49 and 2 at 2.81 Å) [OLa₆ octahedron, uneven bonds]"}, "shortest_distances_of_other_pairs_Å": {"Pd–Pd": 3.65}, "lowest_mixture_of_other_formulas": [{"formula": "La7Pd3", "space_group": "P6_3mc", "share_of_atoms": 0.476, "formation_energy_eV_per_atom": -0.534, "structure_is_from": "the Materials Project"}, {"formula": "LaPd", "space_group": "Cmcm", "share_of_atoms": 0.286, "formation_energy_eV_per_atom": -0.844, "structure_is_from": "the Materials Project"}, {"formula": "La2O3", "space_group": "P-3m1", "share_of_atoms": 0.238, "formation_energy_eV_per_atom": -3.683, "structure_is_from": "the Materials Project"}], "energy_above_that_mixture_meV_per_atom": 78}, "structure": {"cell": {"a": 4.984, "c": 14.763}, "sites": [["La", "4c", 0, 0.5, 0], ["La", "4e", 0, 0, 0.1904], ["Pd", "4e", 0, 0, 0.3762], ["O", "2a", 0, 0, 0]], "relaxed_in": "r²SCAN", "before_relaxation": {"source": "a calculated one from the Alexandria database", "space_group": "I4/mmm", "cell": {"a": 4.938, "c": 15.118}, "sites": [["La", "4c", 0, 0.5, 0], ["La", "4e", 0, 0, 0.1873], ["Pd", "4e", 0, 0, 0.3698], ["O", "2a", 0, 0, 0]]}}, "notes_on_the_results": {"notes": ["The magnetic order is undecided, since the lowest states are too close to rank with confidence. DFT often gives a metal weak moments that the real one lacks, so this one's may not be real."]}, "run_times": {"relaxation_and_ground_state": ["The learned potential PET-MAD, first guess at the structure, which DFT may not use (7 atoms): 11 s on 4 vCPUs (AMD EPYC).", "r²SCAN single point, 12 runs: from 13 s to 85 s (both of those: 7 atoms, 200 k-points, spin-polarised, light settings) on 4 vCPUs (Intel Xeon), summing to 7.6 min.", "r²SCAN single point (14 atoms, 128 k-points, spin-polarised, light settings): 13 s on 16 vCPUs (AMD EPYC).", "r²SCAN relaxation, 3 runs (7 atoms, 5 steps): from 9 s (243 k-points, spin-polarised) to 15 s (512 k-points, spin-polarised) on 16 vCPUs (AMD EPYC), summing to 36 s.", "r²SCAN single point with band energies (7 atoms, 512 k-points, bands at 128 k-points, spin-polarised): 20 s on 16 vCPUs (AMD EPYC).", "Together these used 49 vCPU-minutes."]}}